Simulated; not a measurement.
{"formula": "K3Ag3Ta2S8", "space_group": "C2/c", "property": "orbital make-up of the electronic states", "method": {"name": "r²SCAN+rVV10, with Löwdin's projections of the states", "program": "our DFT code", "known_error": "In our tests on 61 crystals, our DFT code and VASP agreed within 0.05 eV on a centre and 1 point on a share nine times in ten, but another choice of orbitals often changes a share by 10 to 60% of itself, and typically moves a centre by 0.1 eV, or by 0.3 for an early metal's d and 0.7 for a metal's p."}, "notes": ["Our DFT code projects the states on free atoms' orbitals, made orthogonal by Löwdin's method, and our own script averages over energy, so counts and shares are approximate.", "A shell's centre is the mean energy of the middle 80% of its filled states, over all its element's atoms, and its marks are the means around their 10% and 90% points. Its count includes its share of the bonds, so a formally empty shell has one too.", "Energies are from the valence-band top, and states are counted down to −12 eV, or −17 for K 3p, Ta 5d and S 3p. A shell may have gaps between its marks, so its centre is a mean and needn't be a level. Weight in a distant band can pull a mark far out, and the centre too.", "The shares of the highest filled and the lowest empty state are means over any states that are degenerate with them. Those within 0.3 eV can differ, since a flatter band nearby can outweigh that state.", "The rest of the states lies in shells that aren't named, such as most elements' outer s, or in no orbital, as between the atoms. Most metals' empty p shells aren't projected on, so their neighbours' counts and shares take in part of that weight.", "These states are calculated without spin–orbit coupling, which would split Ta 5d.", "The remaining notes are on the crystal's structure and ground state.", "r²SCAN+rVV10 puts Cu's and Ag's filled d levels too high, so such a compound's gap is typically 0.6 to 1.1 eV too narrow, and can close."], "caution": "The crystal's structure or ground state is in some doubt; see the notes after the results.", "structure": {"cell": {"a": 24.344, "b": 5.942, "c": 13.573, "beta": 118.58}, "sites": [["K", "4a", 0, 0, 0], ["K", "8f", 0.1963, 0.4019, 0.1124], ["Ag", "4e", 0, 0.6644, 0.25], ["Ag", "8f", 0.1309, 0.182, 0.2993], ["Ta", "8f", 0.1294, 0.3166, 0.7825], ["S", "8f", 0.051, 0.4582, 0.1521], ["S", "8f", 0.0961, 0.1152, 0.8904], ["S", "8f", 0.1598, 0.088, 0.6826], ["S", "8f", 0.2142, 0.4766, 0.3992]], "relaxed_in": "r²SCAN+rVV10", "starting_structure": "a measured one from the Crystallography Open Database"}, "values": {"filled_shells": {"K 3p": {"electrons_per_atom": 6.0, "centre_eV": -13.38, "lower_mark_eV": -13.6, "upper_mark_eV": -13.1}, "Ag 4d": {"electrons_per_atom": 9.7, "centre_eV": -3.54, "lower_mark_eV": -4.7, "upper_mark_eV": -1.5}, "Ta 5d": {"electrons_per_atom": 3.8, "centre_eV": null, "lower_mark_eV": null, "upper_mark_eV": -1.9}, "S 3p": {"electrons_per_atom": 4.7, "centre_eV": -2.45, "lower_mark_eV": -4.4, "upper_mark_eV": -0.6}}, "shares_within_0.3_eV_of_the_valence_band_top_percent": {"S 3p": 75, "Ag 4d": 22, "Ta 5d": 1, "the rest": 3}, "shares_within_0.3_eV_of_the_conduction_band_bottom_percent": {"Ta 5d": 54, "S 3p": 28, "Ag 4d": 2, "the rest": 15}, "shares_of_the_highest_filled_state_percent": {"S 3p": 75, "Ag 4d": 22, "the rest": 2}, "shares_of_the_lowest_empty_state_percent": {"Ta 5d": 51, "S 3p": 28, "Ag 4d": 2, "the rest": 18}}, "ground_state": {"method": "r²SCAN+rVV10", "program": "our DFT code", "energy_above_hull_meV_per_atom": 0, "magnetic_order": "none"}, "notes_on_the_results": {"notes": ["Part of Ta 5d lies far down, among the s bands, which pull its lower mark down to −9.2 eV, and can pull its centre too, which comes out at −3.28 eV, so neither is given as a value.", "The highest energy at which K 3p holds most of the states is −13.21 eV, and the next band begins 0.15 eV above that.", "The remaining notes are on the crystal's structure and ground state.", "Its volume ends 6% larger and its cell's b ends 6% longer than in the measured structure from which it began, which is beyond the usual error."]}, "run_times": {"this_property": ["Our DFT code, r²SCAN+rVV10 single point with density of states (32 atoms, 5×5×5 k-mesh, 10×10×10 k-mesh for the density of states): 4.9 min on 16 vCPUs (AMD EPYC)."]}}